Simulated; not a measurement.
{"formula": "MnRhAs2", "space_group": "P-3m1", "property": "orbital make-up of the electronic states", "method": {"name": "r²SCAN, with Löwdin's projections of the states", "program": "our DFT code", "known_error": "In our tests on 61 crystals, our DFT code and VASP agreed within 0.05 eV on a centre and 1 point on a share nine times in ten, but another choice of orbitals often changes a share by 10 to 60% of itself, and typically moves a centre by 0.1 eV, or by 0.3 for an early metal's d and 0.7 for a metal's p."}, "notes": ["Our DFT code projects the states on free atoms' orbitals, made orthogonal by Löwdin's method, and our own script averages over energy, so counts and shares are approximate.", "A shell's centre is the mean energy of the middle 80% of its filled states, over all its element's atoms, and its marks are the means around their 10% and 90% points. Its count includes its share of the bonds, so a formally empty shell has one too.", "Energies are from the Fermi level, and states are counted down to −12 eV, or −17 for As 4s and As 4p. A shell may have gaps between its marks, so its centre is a mean and needn't be a level. Weight in a distant band can pull a mark far out, and the centre too.", "Densities of states are of both spins, and are converged to about 5%, except beside narrow peaks and in dips. Those at the Fermi level are averaged over about 0.1 eV, so beside a steep edge they take in its tail.", "The rest of the states lies in shells that aren't named, such as most elements' outer s, or in no orbital, as between the atoms. Most metals' empty p shells aren't projected on, so their neighbours' counts and shares take in part of that weight.", "The remaining notes are on the crystal's structure and ground state.", "r²SCAN can give a metal moments that are too large, or that the real one lacks, and can choose the wrong order."], "caution": "The crystal's structure or ground state is in some doubt; see the notes after the results.", "values": {"filled_shells": {"Mn 3d": {"electrons_per_atom": 5.5, "centre_eV": -3.48, "lower_mark_eV": -5.1, "upper_mark_eV": -1.6}, "Rh 4d": {"electrons_per_atom": 8.3, "centre_eV": -3.2, "lower_mark_eV": -5.5, "upper_mark_eV": -1.2}, "As 4s": {"electrons_per_atom": 1.7, "centre_eV": -11.62, "lower_mark_eV": -12.7, "upper_mark_eV": -7.1}, "As 4p": {"electrons_per_atom": 3.7, "centre_eV": -3.86, "lower_mark_eV": -6.1, "upper_mark_eV": -1.0}}, "states_at_the_fermi_level_per_eV_per_atom": 0.34, "mean_states_per_eV_per_atom_in_ranges_from_the_fermi_level": {"−1.5 to 0 eV": 0.5, "−0.3 to 0 eV": 0.37, "0 to 0.3 eV": 0.3, "0 to 1.5 eV": 0.54}, "shares_at_the_fermi_level_percent": {"As 4p": 50, "Rh 4d": 23, "Mn 3d": 16, "As 4s": 6, "the rest": 5}, "states_at_the_fermi_level_per_eV_per_atom_of_its_element": {"Mn 3d": 0.23, "Rh 4d": 0.32, "As 4s": 0.04, "As 4p": 0.34}}, "structure": {"cell": {"a": 3.823, "c": 5.393}, "sites": [["Mn", "1a", 0, 0, 0], ["Rh", "1b", 0, 0, 0.5], ["As", "2d", "1/3", "2/3", 0.2717]], "relaxed_in": "r²SCAN", "starting_structure": "a calculated one from the Open Quantum Materials Database"}, "ground_state": {"method": "r²SCAN", "program": "our DFT code", "energy_above_hull_meV_per_atom": 57, "magnetic_order": "ferromagnetic", "kind_of_order_is_decided_in_this_method": false}, "notes_on_the_results": {"notes": ["Within 1.5 eV of the Fermi level the density of states, per eV and atom and averaged over about 0.1 eV, is highest (0.75) at −1.45 eV. Within 1.5 eV of the Fermi level it is lowest (0.28) at +0.25 eV.", "The remaining notes are on the crystal's structure and ground state.", "The crystal's relaxation moved far from the starting structure.", "The crystal's relaxation began in space group P2_1/m with 8 atoms in the primitive cell, and ended within 0.03 Å of the higher symmetry of space group P-3m1.", "The magnetic order is undecided, since the lowest states are too close to rank with confidence."]}, "run_times": {"this_property": ["Our DFT code, r²SCAN single point with density of states (8 atoms, 378 k-points, 2,040-point k-mesh for the density of states, spin-polarised): 53 s on 16 vCPUs (AMD EPYC)."]}}